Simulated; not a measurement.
{"formula": "C6H6CaCl2N2O", "space_group": "Pc", "property": "spin–orbit splittings at the band edges", "method": {"name": "r²SCAN with spin–orbit coupling", "program": "dft", "known_error": "In our tests on 11 semiconductors with no atom heavier than tellurium, r²SCAN's split-off energies were typically 5% under the measured ones (in Carrier and Wei, arXiv:cond-mat/0403409), while its gaps are usually too narrow, and its spin splittings have had only one test against measurement (Sakano et al., arXiv:1205.3005)."}, "notes": ["The bands, and so the gap, were made self-consistent with spin–orbit coupling, with no atom moved.", "Coordinates of k are in the reciprocal axes of the conventional cell.", "The remaining notes are on the crystal's structure and ground state.", "The gap in r²SCAN+rVV10 is typically 20 to 30% too narrow, by our tests."], "values": {"r²SCAN_gap_without_the_coupling_eV": 3.95, "r²SCAN_gap_with_the_coupling_eV": 3.95, "valence_top_at": "near k = (0.04, 0.5, −0.04)", "conduction_bottom_at": "zone-boundary point k = (0.5, 0.5, 0)", "valence_spin_splitting_meV": 5, "valence_spin_splitting_coefficient_α_eV_Å": 0.06, "conduction_spin_splitting_meV": 0, "conduction_spin_splitting_coefficient_α_eV_Å": "under 0.05"}, "structure": {"cell": {"a": 3.883, "b": 8.152, "c": 14.905, "beta": 98.07}, "sites": [["Ca", "2a", 0.004, 0.073, -0.0036], ["C", "2a", -0.0424, 0.4516, 0.3148], ["C", "2a", 0.0192, 0.2203, 0.7849], ["C", "2a", 0.0512, 0.4973, 0.7328], ["C", "2a", 0.0762, 0.3296, 0.7166], ["C", "2a", 0.152, 0.2593, 0.6295], ["C", "2a", 0.9078, 0.4307, 0.8789], ["O", "2a", 0.0848, 0.1125, 0.6121], ["N", "2a", 0.2874, 0.3566, 0.5717], ["N", "2a", 0.9439, 0.2692, 0.8654], ["H", "2a", 0.0411, 0.0894, 0.7742], ["H", "2a", 0.0942, 0.4123, 0.1823], ["H", "2a", 0.3587, 0.4747, 0.5855], ["H", "2a", 0.3495, 0.304, 0.5141], ["H", "2a", 0.8371, 0.4655, 0.9442], ["H", "2a", 0.9245, 0.3229, 0.3291], ["Cl", "2a", 0.4656, 0.1037, 0.4114], ["Cl", "2a", 0.5446, 0.2603, 0.0727]], "relaxed_in": "r²SCAN+rVV10", "starting_structure": "a measured one from the Crystallography Open Database"}, "ground_state": {"method": "r²SCAN+rVV10", "program": "dft", "energy_above_hull_meV_per_atom": 167, "magnetic_order": "none"}, "notes_on_the_results": {"notes": ["Without the coupling, neither edge is a threefold level that lies clear of the other bands, so no split-off energy is given.", "Spins at the valence edge: the band's two branches lie 5.3 meV apart. The edge lies 0.068 Å⁻¹ from the zone-boundary point k = (0, 0.5, 0), where time reversal makes them meet, and 2.1 meV higher than the band there. Near that point they part by 2αk, with a linear coefficient α of 0.06 eV Å roughly along [3 0 −1], under 0.05 along [0 1 0], and next to nothing at right angles to both. The spins keep mostly to one axis, along [0 1 0]. Their component along it makes up 90% of their squared length, with each direction of k weighted by its splitting squared. Rashba's pattern makes up 24% of the spins' squared length, with the same weights.", "Spins at the conduction edge: the band's two branches lie within 1 meV of each other. Near the zone-boundary point k = (0.5, 0.5, 0) they have no splitting that is linear in k, or one with a coefficient under 0.05 eV Å."]}, "run_times": {"this_property": ["r²SCAN single point (36 atoms, 20 k-points): 21 s on 4 vCPUs (AMD EPYC).", "r²SCAN single point (36 atoms, 84 k-points): 21 s on 16 vCPUs (AMD EPYC).", "r²SCAN single point with band energies, 2 runs (36 atoms, 20 k-points): 19 s (bands at 34 k-points) and 37 s (bands at 82 k-points) on 16 vCPUs (AMD EPYC).", "r²SCAN+SOC single point with band energies (36 atoms, 20 k-points, with a search for the band edges over many further k-points): 2.6 min on 16 vCPUs (AMD EPYC).", "Together these used 63 vCPU-minutes."]}}